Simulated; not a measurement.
{"formula": "K3PuSe4", "space_group": "P2/c", "property": "electric field gradients and quadrupole couplings", "method": {"name": "r²SCAN+rVV10", "program": "dft", "known_error": "In our tests on 74 crystals, none a known magnet or with a U, 83 quadrupole couplings lay typically 10% from the measured ones, but small ones can be far off, and in four salts with nearly degenerate d orbitals Fe's Mössbauer splittings were mostly 1.6 to 3 times too large."}, "notes": ["The gradients are for atoms at rest. Vzz is the tensor's principal value of largest size. A coupling is the size of eQVzz/h, for the isotope's tabulated quadrupole moment Q (Stone, IAEA, INDC(NDS)-0833, 2021). A site's number counts its element's sites in the structure's order.", "Spin–orbit coupling is left out, which can move the gradients at and beside Pu. In our tests it moved some heavy elements' by next to nothing, and Bi's in Bi₂Se₃ by over half.", "The gradients are those of the magnetic state, whose order, uneven filling of the orbitals or slight distortion can give a site a gradient or an asymmetry that the structure's symmetry forbids. Where it makes a site's atoms differ, the largest is given. An NQR line leaves out the hyperfine field of that order, which would split it.", "The remaining notes are on the crystal's structure and ground state.", "A partly filled 5f shell has several states in r²SCAN, and a calculation can end in one that is up to 0.1 eV per atom above the lowest, with another gap and another ranking of the magnetic orders.", "r²SCAN puts the filled 5f levels of plutonium too high and the empty ones too low, so the real gap may be much wider than r²SCAN's.", "r²SCAN+rVV10 can choose the wrong magnetic order, or give one to a crystal that really has none."], "caution": "Some of these results are doubtful; see the notes after them.", "values": {"sites": {"K1": {"Vzz_1e21_V_per_m2": 2.49, "asymmetry": 0.79, "Vzz_axis": "at 82° to its shortest bond (to Se)", "isotope": "39K", "quadrupole_coupling_size_MHz": 3.63, "highest_NQR_line_MHz": 2.0}, "K2": {"Vzz_1e21_V_per_m2": -2.72, "asymmetry": 0.19, "Vzz_axis": "towards a neighbouring Se", "isotope": "39K", "quadrupole_coupling_size_MHz": 3.96, "highest_NQR_line_MHz": 1.99}, "K3": {"Vzz_1e21_V_per_m2": -1.23, "asymmetry": 0.81, "Vzz_axis": "along b", "isotope": "39K", "quadrupole_coupling_size_MHz": 1.8, "highest_NQR_line_MHz": 0.991}, "Pu": {"Vzz_1e21_V_per_m2": null}, "Se1": {"Vzz_1e21_V_per_m2": -5.76, "asymmetry": 0.97}, "Se2": {"Vzz_1e21_V_per_m2": 10.0, "asymmetry": 0.66}}}, "structure": {"cell": {"a": 8.028, "b": 9.074, "c": 7.377, "beta": 109.97}, "sites": [["K", "2e", 0, 0.1186, 0.25], ["K", "2e", 0, 0.6135, 0.25], ["K", "2f", 0.5, 0.3819, 0.25], ["Pu", "2f", 0.5, 0.8754, 0.25], ["Se", "4g", 0.2764, 0.3342, 0.5397], ["Se", "4g", 0.3008, 0.102, 0.9948]], "relaxed_in": "r²SCAN+rVV10", "starting_structure": "a calculated one from the Alexandria database"}, "ground_state": {"method": "r²SCAN+rVV10", "program": "dft", "energy_above_hull_meV_per_atom": 84, "magnetic_order": "antiferromagnetic"}, "notes_on_the_results": {"notes": ["In 10²¹ V/m², Vzz comes out as +7.28 (asymmetry 0.39) at Pu. That isn't given as a value, since the f shell may be partly filled, and this calculation can't be relied on for which of its orbitals are filled.", "Where the asymmetry is near 1, Vzz's sign and axis say little.", "The remaining notes are on the crystal's structure and ground state.", "The ground state's moments on plutonium are the spins alone, without the orbital moments that spin–orbit coupling brings. The real moments on plutonium, and their order, may be quite different, or they may vanish.", "The ground state's band edges weren't searched for again with spin–orbit coupling, so its gap with that may be too wide."]}, "run_times": {"this_property": ["r²SCAN+rVV10 single point with electric field gradients (32 atoms, 90 k-points, spin-polarised): 13 min on 16 vCPUs (Intel Xeon)."]}}